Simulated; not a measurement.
{"formula": "Sr3Cu3Ga", "space_group": "C2/m", "property": "relaxed structure and formation energy", "method": {"name": "r²SCAN", "program": "dft", "known_error": "On alloys and other crystals with few anions or none in our tests, it missed measured formation enthalpies by 0.05 eV per atom and volumes by 1.5% on average. Its competing phases and elements may have used any of our builds. Put on one zero, their energies agreed within 0.13 meV per atom in nine of ten, but about one magnetic run in fifty ended in another state."}, "notes": ["The hull is built from a list of measured and predicted phases of these elements, in the same method. Most of those were relaxed by a learned potential and then loosely by DFT, which in a few left the potential's cell as it was.", "In our tests the cohesive energies of 22 transition metals missed by 0.4 eV per atom on average, and a compound carries its elements' errors in proportion.", "The states at the Fermi level are averaged over about 0.1 eV.", "A label such as Sr1 counts that element's sites, in the structure's order.", "The formation energy is relative to fcc Sr (ferromagnetic in r²SCAN, unlike the real metal; the moments lower that metal by about 8 meV per Sr atom), fcc Cu and α-Ga.", "Our list of phases has no other structure of this formula, so none was compared."], "structure": {"cell": {"a": 11.757, "b": 4.407, "c": 15.207, "beta": 110.5}, "sites": [["Sr", "4i", 0.0272, 0, 0.387], ["Sr", "4i", 0.1032, 0, 0.9224], ["Sr", "4i", 0.2441, 0, 0.2301], ["Cu", "4i", 0.301, 0, 0.464], ["Cu", "4i", 0.4158, 0, 0.9223], ["Cu", "4i", 0.4418, 0, 0.7669], ["Ga", "4i", 0.2559, 0, 0.6104]], "relaxed_in": "r²SCAN", "before_relaxation": {"source": "a calculated one from the Alexandria database", "space_group": "C2/m", "cell": {"a": 11.63, "b": 4.483, "c": 15.164, "beta": 110.19}, "sites": [["Sr", "4i", 0.028, 0, 0.3869], ["Sr", "4i", 0.1048, 0, 0.9227], ["Sr", "4i", 0.2453, 0, 0.231], ["Cu", "4i", 0.3215, 0, 0.4602], ["Cu", "4i", 0.4115, 0, 0.9223], ["Cu", "4i", 0.446, 0, 0.7657], ["Ga", "4i", 0.2568, 0, 0.605]]}}, "values": {"formation_energy_eV_per_atom": -0.139, "energy_above_hull_meV_per_atom": 57, "cohesive_energy_eV_per_atom": 2.98, "band_gap_eV": 0.0, "states_at_fermi_level_per_eV_per_atom": 0.56, "unenhanced_sommerfeld_coefficient_mJ_per_K2_per_mol_of_atoms": 1.32, "density_g_per_cm3": 4.71, "volume_Å3_per_atom": 26.36, "magnetic_order": "none", "dimensions_of_bonding": 3, "is_polar": false, "nearest_neighbours_Å": {"Cu–Ga": 2.46, "Cu–Cu": 2.49, "Sr–Cu": 3.02}, "neighbours": {"Sr1": "5 Cu (1 at 3.02, 2 at 3.30 and 2 at 3.33 Å), 4 Ga (1 at 3.34, 2 at 3.36 and 1 at 3.52 Å) and 4 Sr (1 at 3.71, 2 at 4.01 and 1 at 4.06 Å) [2 more Cu at 3.94 Å]", "Sr2": "7 Cu at 3.12 to 3.68 Å and 6 Sr (2 at 3.93, 2 at 4.05 and 2 at 4.08 Å)", "Sr3": "6 Cu at 3.11 to 3.68 Å, 2 Ga at 3.28 Å and 6 Sr at 3.93 to 4.06 Å", "Cu1": "3 Ga at 2.46 Å, 2 Cu at 2.90 Å and 4 Sr (1 at 3.02, 2 at 3.30 and 1 at 3.38 Å)", "Cu2": "2 Cu at 2.49 Å (125° apart) and 7 Sr at 3.12 to 3.68 Å", "Cu3": "1 Cu at 2.49 Å, 1 Ga at 2.61 Å (Cu–Cu–Ga 122°) and 7 Sr at 3.11 to 3.68 Å", "Ga": "4 Cu (3 at 2.46 and 1 at 2.61 Å) and 6 Sr at 3.28 to 3.52 Å"}, "shortest_distances_of_other_pairs_Å": {"Ga–Ga": 3.98}, "lowest_mixture_of_other_formulas": [{"formula": "SrCu", "space_group": "P6_3/mmc", "share_of_atoms": 0.552, "formation_energy_eV_per_atom": -0.076, "structure_is_from": "the Materials Project"}, {"formula": "SrCu2Ga", "space_group": "R-3m", "share_of_atoms": 0.305, "formation_energy_eV_per_atom": -0.279, "structure_is_from": "the Materials Project"}, {"formula": "Sr8Ga7", "space_group": "P2_13", "share_of_atoms": 0.143, "formation_energy_eV_per_atom": -0.481, "structure_is_from": "the Materials Project"}], "energy_above_that_mixture_meV_per_atom": 57}, "notes_on_the_results": {"notes": ["DFT reaches this structure both by itself and after a learned potential has taken the relaxation's first steps. No distortion of lower symmetry was looked for, except any that an order of spins or orbitals brings, so the crystal may be unstable against one.", "No lower state came from starting with parallel spins."]}, "run_times": {"relaxation_and_ground_state": ["The learned potential PET-MAD, first guess at the structure, which DFT may not use (14 atoms): 10 s on 4 vCPUs (Intel Xeon).", "r²SCAN single point, 3 runs (14 atoms): from 27 s (108 k-points, light settings) to 2.7 min (36 k-points, spin-polarised) on 4 vCPUs (Intel Xeon), summing to 5.5 min.", "r²SCAN single point, 3 runs (14 atoms): from 14 s (108 k-points, spin-polarised, light settings) to 24 s (288 k-points) on 16 vCPUs, summing to 53 s.", "r²SCAN relaxation, 2 runs (14 atoms): 9 s (48 k-points, 6 steps) and 60 s (120 k-points, 5 steps) on 16 vCPUs (AMD EPYC).", "r²SCAN single point with band energies (14 atoms, 144 k-points, bands at 215 k-points): 48 s on 16 vCPUs (Intel Xeon).", "Together these used 68 vCPU-minutes."]}}